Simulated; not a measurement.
{"formula": "TiCoRuAl", "space_group": "F-43m", "property": "lattice thermal conductivity", "of": {"temperature_K": 600}, "method": {"name": "the phonons' Boltzmann equation with three-phonon, four-phonon and isotope scattering, and wave-like tunnelling between branches, on forces from r²SCAN", "program": "The DFT code, phono3py 4.13 and FourPhonon 1.3, with our own scripts for the force constants", "known_error": "In our test of r²SCAN near 300 K on 44 crystals that are bonded in three dimensions, it lay typically 13% above single crystals' measured values and 50% above polycrystals', and one in ten was off by a factor of 2."}, "notes": ["The conductivity is a mean over directions, for the perfect lattice as it is at 0 K, whether or not that survives to this temperature.", "The force constants were fitted to the forces in 84 randomly displaced supercells, without the long-range forces of Born charges, for which the crystal's gap in r²SCAN is too narrow.", "The strongest bonds set the cubic forces' share, which says little of a loosely held atom.", "The carriers' medians are weighted by the heat that each mode carries, and that of the free path needn't be the product of the other two. These medians follow whichever modes still carry the heat, so more scattering can raise them.", "Branches are counted from the lowest at each wavevector.", "The phonons' mesh has 3,375 wavevectors, and a listed mode's share of the heat is that of all its equivalent wavevectors together. The modes nearest Γ also stand for the longer waves that the mesh misses, so their shares, and those of the lowest frequencies, depend on the mesh.", "Tunnelling between branches is in the conductivity, and is left out of the shares of the heat and of the medians.", "The grains' walls are taken to scatter every phonon.", "The crystal is taken as perfectly ordered, and any mixing of its elements on one kind of site, as in a solid solution, would usually lower the conductivity, and greatly if their masses differ widely.", "Wavevectors q are in the reciprocal axes of the conventional cell.", "The remaining notes are on the crystal's structure and ground state.", "In an intermetallic compound, boride, carbide or silicide of a transition metal, the gap in r²SCAN can be too wide as well as too narrow."], "structure": {"cell": {"a": 5.917}, "sites": [["Ti", "4a", 0, 0, 0], ["Co", "4c", 0.25, 0.25, 0.25], ["Ru", "4d", 0.75, 0.75, 0.75], ["Al", "4b", 0.5, 0.5, 0.5]], "relaxed_in": "r²SCAN", "starting_structure": "a calculated one, made by putting other elements into a structure from the Materials Project or the Crystallography Open Database and relaxing it with the learned potential PET-OMat"}, "values": {"conductivity_W_per_m_K": 19, "isotopically_pure_conductivity_W_per_m_K": 21, "conductivity_in_100_nm_grains_W_per_m_K": 14, "frequency_below_which_heat_is_carried_in_100_nm_grains_cm-1": {"50%": 158, "90%": 280}, "percent_of_heat_by_the_lowest_three_branches_in_100_nm_grains": 71, "lattice_thermal_diffusivity_mm2_per_s": 6.3, "isochoric_heat_capacity_MJ_per_m3_K": 3.1, "heat_carriers": {"median_free_path_nm": 22, "median_speed_km_per_s": 3.5, "median_lifetime_ps": 7.2, "percent_of_heat_capacity_that_carries_half_the_heat": 3.9}, "frequency_below_which_heat_is_carried_cm-1": {"50%": 146, "90%": 267}, "percent_of_heat_by_frequency_cm-1": {"0 to 50": 11, "50 to 100": 20, "100 to 150": 23, "150 to 200": 21, "200 to 250": 12, "250 to 300": 9, "over 300": 4}, "percent_of_heat_by_branch": {"1": 23, "2": 23, "3": 30, "4": 4, "5": 3, "6": 2, "7 to 12": 14}, "modes_that_carry_the_most_heat": [{"branch": 3, "at": "q = (1/15, 1/15, 1/15)", "equivalent_wavevectors": 8, "frequency_cm-1": 46, "speed_km_per_s": 7.0, "lifetime_ps": 44, "percent_of_heat": 3.8}, {"branch": 3, "at": "q = (2/15, 0, 0)", "equivalent_wavevectors": 6, "frequency_cm-1": 54, "speed_km_per_s": 7.0, "lifetime_ps": 38, "percent_of_heat": 2.3}, {"branch": 3, "at": "q = (1/5, 1/15, 1/15)", "equivalent_wavevectors": 24, "frequency_cm-1": 87, "speed_km_per_s": 6.5, "lifetime_ps": 13, "percent_of_heat": 2.1}, {"branch": 2, "at": "q = (1/15, 1/15, 1/15)", "equivalent_wavevectors": 8, "frequency_cm-1": 27, "speed_km_per_s": 4.2, "lifetime_ps": 61, "percent_of_heat": 1.9}, {"branch": 1, "at": "q = (1/15, 1/15, 1/15)", "equivalent_wavevectors": 8, "frequency_cm-1": 27, "speed_km_per_s": 4.2, "lifetime_ps": 61, "percent_of_heat": 1.9}, {"branch": 3, "at": "q = (1/3, 1/5, 1/15)", "equivalent_wavevectors": 48, "frequency_cm-1": 147, "speed_km_per_s": 5.5, "lifetime_ps": 7.4, "percent_of_heat": 1.5}, {"branch": 3, "at": "q = (2/15, 2/15, 0)", "equivalent_wavevectors": 12, "frequency_cm-1": 75, "speed_km_per_s": 6.8, "lifetime_ps": 15, "percent_of_heat": 1.5}, {"branch": 1, "at": "q = (1/5, 1/15, 1/15)", "equivalent_wavevectors": 24, "frequency_cm-1": 51, "speed_km_per_s": 4.1, "lifetime_ps": 19, "percent_of_heat": 1.3}], "heat_capacity_weighted_anharmonic_linewidth_percent_of_frequency": 0.51, "cubic_forces_at_classical_thermal_displacements_percent_of_harmonic": 13, "four_phonon_percent_of_heat_carrying_phonons_scattering": 9, "tunnelling_percent_of_conductivity": 1}, "ground_state": {"method": "r²SCAN", "program": "dft", "energy_above_hull_meV_per_atom": 0, "magnetic_order": "none"}, "notes_on_the_results": {"notes": ["The conductivity would be 12% higher without four-phonon scattering, and 3% lower in the relaxation-time approximation.", "Our own correction for the longest sound waves, which phono3py's mesh samples poorly, gives 6% of the conductivity.", "By the fitted force constants, the lowest optical mode at Γ is 254 cm⁻¹, with 72% of its kinetic energy on Co and 22% on Ru; and the lowest mode of the waves that double the cell, at L, is 160 cm⁻¹, moving the atoms mostly across the wavevector, with 73% of its kinetic energy on Ru and 19% on Ti. A mode can be low because its atoms are heavy, so these shares needn't show which atom is held most loosely.", "A separate calculation of its harmonic spectrum, by frozen waves, found no imaginary mode at its own wavevectors."]}, "run_times": {"this_property": ["Drawing of randomly displaced supercells: 1 s on 4 vCPUs (Intel Xeon).", "r²SCAN single point, 88 runs: from 10 s (20 atoms, 72 k-points) to 47 s (32 atoms, 120 k-points) on 16 vCPUs (AMD EPYC), summing to 28 min.", "phono3py and FourPhonon, phonon Boltzmann transport with three-phonon scattering and randomly sampled four-phonon processes, after a fit of force constants to given forces (4 atoms, 3,375 three-phonon q-points): 1.8 min on 16 vCPUs (AMD EPYC).", "Together these used 7.9 vCPU-hours."]}}